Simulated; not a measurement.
{"material": "amorphous Ga₀.₈Nb₀.₂O₁.₇ on 4H-SiC", "family": "amorphous insulators on GaN and silicon carbide", "design": {"channel": "4H-SiC", "host": "Ga", "guest": "Nb", "share": 0.2, "nitrogen": 0}, "what": "one cell of amorphous Ga₀.₈Nb₀.₂O₁.₇", "formula": "Ga35Nb9O75", "method": "Quenched from the melt with the learned potential PET-MAD, which also gave the vibrations, and relaxed with its cell in r²SCAN (our DFT code). The gap with vibrations is from one snapshot, so its difference from the gap at rest is noisy. A gap is at Γ. It passes over one filled level for every 20 anions, and up to as many empty ones that are spread over fewer than ten atoms. The optical permittivity is from r²SCAN in VASP.", "check_against_measurements": {"summary": "Barriers for holes were compared with 18 photoemission values from three groups, mostly of simple oxides on GaN. A change of insulator within one group's values was 0.63 eV off, against 1.03 eV for predicting no change, but among the metal oxides alone it was hardly better than predicting no change. Barriers for electrons failed the same check (1.6 eV off, no better than no change), and oxynitrides, the interface's own dipole and the other properties are unchecked.", "properties": {"barrier for holes": {"bar": "missed, with an error in a change of 0.63 eV, where 0.5 was allowed and predicting no change gives 1.03", "least_change_taken_as_resolved": "0.65 eV"}}, "failed": {"barrier for electrons": "an error in a change of 1.63 eV, against a bar of 0.50 and 1.60 for predicting no change"}}, "known_limit": "Against 12 measured cases on GaN and SiC, ten of this method's conduction edges were within about 0.8 eV, as often high as low. MgO's was about 3 eV too low, and that of an oxide of Al and Ti 1.5 eV too high. So a change in the barrier for electrons between insulators was no better than predicting none.", "caveats": ["By our own rule, a cell is partly crystallised if its cations' strongest Bragg peak is over half a perfect crystal's. Glassy ones have 0.15 to 0.4 of it, and some lie between.", "The hybrid's gaps of these glasses can miss those of real films by about 2 eV either way. Silica's is 9.9 eV against a measured 8.9 (Afanas'ev and Stesmans, 2000), and MgO's barriers on GaN are 2.3 eV for holes and 0.1 for electrons, against a measured 1.2 and 2.8 (Supardan and colleagues, 2019)."], "quench_ps": 15.0, "partly_crystallised": false, "density_g_cm3": 4.013, "optical_permittivity_zz": 2.993, "gap_ev": {"r2scan": 3.554, "hse06": 4.662, "dielectric_dependent_pbe0": 6.237, "dielectric_dependent_pbe0_with_vibrations": 5.959}, "cations": {"Ga": {"anions_around": 4.457, "median_bond_angstrom": 1.882}, "Nb": {"anions_around": 4.556, "median_bond_angstrom": 1.857}}, "largest_force_left_ev_angstrom": 0.048, "structure_from_learned_potential": {"lattice_angstrom": [[12.252, 0.0, 0.0], [0.0, 12.252, 0.0], [0.0, 0.0, 12.252]], "sites_fractional": [["O", 0.2297, 0.9084, 0.6002], ["Ga", 0.3738, 0.1913, 0.5383], ["O", 0.5868, 0.0799, 0.034], ["O", 0.6263, 0.0844, 0.6423], ["Ga", 0.7826, 0.0192, 0.303], ["O", 0.3775, 0.8557, 0.7979], ["Ga", 0.7365, 0.1836, 0.69], ["O", 0.7151, 0.8521, 0.0215], ["O", 0.8163, 0.3243, 0.3233], ["Ga", 0.1415, 0.2735, 0.3988], ["O", 0.6349, 0.1905, 0.8302], ["O", 0.2266, 0.242, 0.5293], ["O", 0.6165, 0.501, 0.5334], ["O", 0.8398, 0.9697, 0.1734], ["O", 0.6606, 0.5097, 0.8779], ["O", 0.4231, 0.0984, 0.1836], ["O", 0.3032, 0.2907, 0.8304], ["O", 0.5484, 0.6839, 0.9647], ["Ga", 0.9112, 0.0027, 0.7222], ["Ga", 0.324, 0.8615, 0.9448], ["O", 0.0034, 0.2853, 0.4675], ["O", 0.797, 0.6999, 0.5051], ["O", 0.4138, 0.1473, 0.405], ["O", 0.5933, 0.8565, 0.542], ["O", 0.1814, 0.0894, 0.8377], ["Ga", 0.8542, 0.2921, 0.1823], ["Nb", 0.7243, 0.4793, 0.0278], ["O", 0.0622, 0.3495, 0.0299], ["Ga", 0.3112, 0.1421, 0.8004], ["Ga", 0.1752, 0.0647, 0.9827], ["O", 0.1852, 0.4232, 0.4161], ["Ga", 0.9206, 0.0555, 0.0717], ["O", 0.5852, 0.6854, 0.4299], ["Ga", 0.028, 0.8847, 0.8853], ["Ga", 0.6404, 0.3644, 0.8197], ["O", 0.0229, 0.5638, 0.1436], ["O", 0.5045, 0.9236, 0.3375], ["Ga", 0.5345, 0.0887, 0.7717], ["O", 0.9976, 0.0506, 0.576], ["Nb", 0.8698, 0.5919, 0.2125], ["O", 0.2308, 0.5482, 0.2393], ["O", 0.204, 0.1774, 0.0824], ["O", 0.5071, 0.3766, 0.754], ["Ga", 0.1647, 0.6962, 0.8926], ["O", 0.7565, 0.5698, 0.3085], ["Nb", 0.3642, 0.4775, 0.2285], ["O", 0.9558, 0.1825, 0.1469], ["Ga", 0.4421, 0.0355, 0.0363], ["O", 0.4025, 0.1322, 0.6761], ["Ga", 0.0867, 0.9312, 0.5896], ["Ga", 0.7211, 0.58, 0.4538], ["O", 0.5776, 0.6624, 0.7023], ["O", 0.6393, 0.7929, 0.2053], ["O", 0.7918, 0.2202, 0.5397], ["O", 0.8805, 0.9285, 0.8606], ["Ga", 0.6617, 0.9366, 0.6452], ["Ga", 0.5017, 0.0754, 0.3146], ["O", 0.8871, 0.7425, 0.218], ["O", 0.9685, 0.527, 0.3422], ["O", 0.2741, 0.467, 0.6664], ["O", 0.3878, 0.729, 0.5827], ["O", 0.7209, 0.3313, 0.9478], ["Ga", 0.4109, 0.6195, 0.9893], ["Nb", 0.8921, 0.7709, 0.594], ["O", 0.8632, 0.1172, 0.3728], ["O", 0.0392, 0.9953, 0.0051], ["O", 0.8569, 0.43, 0.1189], ["Nb", 0.6949, 0.1753, 0.9954], ["O", 0.6174, 0.4514, 0.1128], ["O", 0.7303, 0.2234, 0.1355], ["Ga", 0.9286, 0.1583, 0.5048], ["Ga", 0.2631, 0.3938, 0.5404], ["Ga", 0.1049, 0.4897, 0.2874], ["O", 0.4299, 0.0829, 0.881], ["O", 0.0248, 0.9022, 0.7257], ["O", 0.8243, 0.4664, 0.5073], ["O", 0.7786, 0.6188, 0.0836], ["O", 0.0067, 0.7334, 0.9133], ["O", 0.4269, 0.5639, 0.1244], ["Ga", 0.0923, 0.2517, 0.1501], ["Ga", 0.7293, 0.217, 0.3936], ["O", 0.8642, 0.1369, 0.7387], ["Ga", 0.7453, 0.8746, 0.8758], ["Nb", 0.0245, 0.4904, 0.0063], ["O", 0.2951, 0.9869, 0.0263], ["O", 0.653, 0.1037, 0.3226], ["O", 0.4095, 0.3455, 0.5378], ["Nb", 0.2979, 0.7972, 0.6841], ["O", 0.633, 0.9345, 0.7949], ["O", 0.1746, 0.8525, 0.8962], ["O", 0.3423, 0.3315, 0.1978], ["O", 0.7597, 0.7238, 0.844], ["O", 0.0574, 0.3493, 0.2594], ["O", 0.9016, 0.5217, 0.9129], ["O", 0.0112, 0.8186, 0.5165], ["O", 0.1393, 0.5508, 0.9323], ["Ga", 0.5783, 0.7994, 0.0593], ["Ga", 0.5352, 0.7163, 0.5763], ["Ga", 0.5161, 0.4123, 0.4595], ["Ga", 0.9169, 0.3995, 0.4099], ["O", 0.8114, 0.9031, 0.6392], ["O", 0.8162, 0.0941, 0.9728], ["O", 0.2991, 0.7144, 0.9776], ["O", 0.927, 0.6696, 0.6981], ["O", 0.7266, 0.337, 0.7012], ["O", 0.7475, 0.891, 0.3719], ["O", 0.6243, 0.3074, 0.4554], ["Ga", 0.7156, 0.3794, 0.5611], ["Ga", 0.8972, 0.6571, 0.8456], ["O", 0.4479, 0.4881, 0.3538], ["O", 0.1791, 0.179, 0.2901], ["Ga", 0.3024, 0.1842, 0.2052], ["Nb", 0.3642, 0.4162, 0.7809], ["Ga", 0.6272, 0.6494, 0.8352], ["Ga", 0.7859, 0.827, 0.1524], ["O", 0.3822, 0.5159, 0.8897], ["Nb", 0.6123, 0.8262, 0.366], ["O", 0.4623, 0.8823, 0.0324], ["O", 0.2075, 0.6943, 0.7438]]}, "structure_after_r2scan": {"lattice_angstrom": [[12.442, -0.001, -0.229], [-0.001, 12.745, 0.416], [-0.229, 0.416, 11.698]], "sites_fractional": [["O", 0.2234, 0.9077, 0.5832], ["Ga", 0.365, 0.1903, 0.5275], ["O", 0.6035, 0.0674, 0.0521], ["O", 0.6236, 0.08, 0.6359], ["Ga", 0.7695, 0.0577, 0.2696], ["O", 0.3693, 0.8753, 0.7979], ["Ga", 0.728, 0.1817, 0.6946], ["O", 0.7161, 0.8499, 0.0441], ["O", 0.8117, 0.3287, 0.3194], ["Ga", 0.1175, 0.2674, 0.4096], ["O", 0.6484, 0.1595, 0.831], ["O", 0.222, 0.2395, 0.5352], ["O", 0.6056, 0.495, 0.5303], ["O", 0.8619, 0.9889, 0.1691], ["O", 0.6691, 0.5091, 0.8883], ["O", 0.427, 0.1021, 0.1785], ["O", 0.3216, 0.2991, 0.831], ["O", 0.5525, 0.6864, 0.9609], ["Ga", 0.9132, 0.9943, 0.7185], ["Ga", 0.3291, 0.8654, 0.9549], ["O", 0.9866, 0.281, 0.484], ["O", 0.7929, 0.7056, 0.4896], ["O", 0.3904, 0.1366, 0.3901], ["O", 0.6035, 0.8627, 0.5352], ["O", 0.196, 0.1035, 0.837], ["Ga", 0.8831, 0.2757, 0.1985], ["Nb", 0.7298, 0.4505, 0.0482], ["O", 0.0889, 0.3559, 0.0302], ["Ga", 0.3234, 0.1561, 0.803], ["Ga", 0.1885, 0.0671, 0.9884], ["O", 0.1632, 0.4121, 0.4112], ["Ga", 0.9358, 0.0671, 0.0571], ["O", 0.5831, 0.6911, 0.4386], ["Ga", 0.0353, 0.8874, 0.8991], ["Ga", 0.6367, 0.3851, 0.818], ["O", 0.0035, 0.5503, 0.1444], ["O", 0.4956, 0.9252, 0.3335], ["Ga", 0.5362, 0.0796, 0.7696], ["O", 0.9976, 0.0471, 0.5648], ["Nb", 0.8663, 0.6052, 0.2242], ["O", 0.2091, 0.5077, 0.2033], ["O", 0.2142, 0.1699, 0.0915], ["O", 0.5085, 0.3952, 0.7408], ["Ga", 0.1718, 0.7067, 0.9074], ["O", 0.7501, 0.5826, 0.3121], ["Nb", 0.3503, 0.461, 0.2136], ["O", 0.9766, 0.1764, 0.1421], ["Ga", 0.4508, 0.0331, 0.0424], ["O", 0.4067, 0.1352, 0.6733], ["Ga", 0.0823, 0.9323, 0.5857], ["Ga", 0.7076, 0.5864, 0.4614], ["O", 0.6226, 0.6655, 0.6962], ["O", 0.5887, 0.7633, 0.2142], ["O", 0.7721, 0.2376, 0.5392], ["O", 0.8822, 0.9324, 0.8711], ["Ga", 0.6654, 0.94, 0.6432], ["Ga", 0.4982, 0.0717, 0.3183], ["O", 0.8872, 0.7486, 0.2189], ["O", 0.9599, 0.5172, 0.3479], ["O", 0.2793, 0.4687, 0.6441], ["O", 0.4013, 0.7417, 0.6007], ["O", 0.6685, 0.3181, 0.9619], ["Ga", 0.4175, 0.6198, 0.9769], ["Nb", 0.8821, 0.777, 0.584], ["O", 0.8404, 0.1234, 0.3837], ["O", 0.0508, 0.0034, 0.9991], ["O", 0.8613, 0.3806, 0.0818], ["Nb", 0.6982, 0.1673, 0.0009], ["O", 0.6442, 0.426, 0.1576], ["O", 0.7598, 0.1842, 0.1583], ["Ga", 0.9067, 0.158, 0.5264], ["Ga", 0.2617, 0.3851, 0.5276], ["Ga", 0.0846, 0.4719, 0.2776], ["O", 0.4421, 0.0916, 0.8872], ["O", 0.0333, 0.9099, 0.7359], ["O", 0.8107, 0.4677, 0.5139], ["O", 0.7894, 0.588, 0.0864], ["O", 0.0134, 0.7396, 0.9258], ["O", 0.4271, 0.526, 0.0992], ["Ga", 0.1053, 0.2481, 0.1506], ["Ga", 0.7147, 0.2274, 0.3863], ["O", 0.8634, 0.126, 0.6936], ["Ga", 0.7521, 0.8704, 0.8897], ["Nb", 0.0372, 0.4896, 0.0052], ["O", 0.3048, 0.9848, 0.034], ["O", 0.6382, 0.1113, 0.3313], ["O", 0.4028, 0.3357, 0.5196], ["Nb", 0.2996, 0.8089, 0.6827], ["O", 0.6376, 0.9235, 0.7984], ["O", 0.1786, 0.8525, 0.9221], ["O", 0.3526, 0.3182, 0.2099], ["O", 0.7711, 0.726, 0.8701], ["O", 0.0297, 0.3352, 0.2563], ["O", 0.9222, 0.5256, 0.9007], ["O", 0.0022, 0.8272, 0.5139], ["O", 0.1496, 0.565, 0.9463], ["Ga", 0.5776, 0.7946, 0.0589], ["Ga", 0.5441, 0.73, 0.5842], ["Ga", 0.5061, 0.4171, 0.4478], ["Ga", 0.9001, 0.3973, 0.4235], ["O", 0.8124, 0.9031, 0.6368], ["O", 0.8284, 0.1188, 0.9576], ["O", 0.315, 0.7178, 0.9859], ["O", 0.922, 0.6841, 0.7013], ["O", 0.7165, 0.3306, 0.7101], ["O", 0.728, 0.9052, 0.3047], ["O", 0.6108, 0.3182, 0.4366], ["Ga", 0.7029, 0.3762, 0.5569], ["Ga", 0.9064, 0.6661, 0.8571], ["O", 0.4189, 0.4958, 0.3495], ["O", 0.1763, 0.1946, 0.2969], ["Ga", 0.3094, 0.1773, 0.2281], ["Nb", 0.3684, 0.4263, 0.7709], ["Ga", 0.6452, 0.6497, 0.8462], ["Ga", 0.8014, 0.8592, 0.1762], ["O", 0.3846, 0.5373, 0.8609], ["Nb", 0.6008, 0.8266, 0.3515], ["O", 0.4728, 0.8877, 0.0233], ["O", 0.21, 0.7126, 0.7517]]}, "run_times": ["r²SCAN and HSE06 on the channel's crystal in our DFT code (8 atoms): 8 s on 16 vCPUs (Intel Xeon).", "melt, quench and vibrations of the glass with PET-MAD, 6 runs (119 atoms): 2,538 to 2,994 s each on 4 vCPUs (AMD EPYC).", "r²SCAN relaxation of the glass in our DFT code, 6 runs (119 atoms): 226 to 784 s each on 16 vCPUs (AMD EPYC).", "levels of the glass in our DFT code, once with HSE06 and twice with dielectric-dependent PBE0, 6 runs (119 atoms): 378 to 863 s each on 16 vCPUs (AMD EPYC, Intel Xeon).", "melt and quench of the insulator on the channel with PET-MAD, 10 runs (288 atoms): 868 to 2,903 s each on 16 vCPUs (AMD EPYC, Intel Xeon).", "r²SCAN relaxation of the stack in our DFT code, 10 runs (384 atoms): 240 to 805 s each on 16 vCPUs (AMD EPYC, Intel Xeon)."]}